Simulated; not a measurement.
{"formula": "BaY2O4", "space_group": "Fd-3m", "property": "large polarons", "method": {"name": "r²SCAN, by Fröhlich's model and Feynman's solution of it, from the band masses, the Born charges and the vibrations at Γ", "program": "dft", "known_error": "In our tests on six simple semiconductors and halides, the electrons' coupling lay within 20% of the value that follows from measurements in five (listed by Devreese, arXiv:cond-mat/0004497) and was half of it in CuCl (whose measured phonon we took from memory), and holes, edges of d or f bands and compounds of Pb, Bi or Po weren't tested."}, "notes": ["Masses are in electron masses, at the polar phonons' energy from each band edge, and α is the Fröhlich coupling. The model leaves out short-range forces, which can trap a carrier whatever its α.", "The remaining notes are on the crystal's structure and ground state.", "The gap in r²SCAN is typically 20 to 30% too narrow, by our tests."], "caution": "The crystal's structure or ground state is in some doubt; see the notes after the results.", "structure": {"origin_choice": 2, "cell": {"a": 9.956}, "sites": [["Ba", "8a", 0.125, 0.125, 0.125], ["Y", "16d", 0.5, 0.5, 0.5], ["O", "32e", 0.2706, 0.2706, 0.2706]], "relaxed_in": "r²SCAN", "starting_structure": "a calculated one from the Open Quantum Materials Database"}, "values": {"electron_frohlich_coupling": 2.11, "electron_polaron_binding_meV": 137, "electron_polaron_mass_m_e": 0.72, "hole_frohlich_coupling": 3.77, "hole_polaron_binding_meV": 252, "hole_polaron_mass_m_e": 3.6, "mean_longitudinal_polar_phonon_meV": 63}, "ground_state": {"method": "r²SCAN", "program": "dft", "energy_above_hull_meV_per_atom": 31, "magnetic_order": "none"}, "notes_on_the_results": {"notes": ["ε∞ is 3.65 and ε₀ is 14.8, and 1/ε∞ − 1/ε₀, as a mean over directions, is 0.206. The longitudinal polar modes that screen most lie between 44 and 69 meV.", "Electrons, at Γ: the conductivity mass is 0.48, and α uses ⟨√m⟩² = 0.48. Summed over the polar modes, α is 2.11, and with a mean phonon of 63 meV the length √(ħ/2mω) is 11.2 Å. The polaron is bound by 137 meV, and its mass is 0.72.", "Holes, at X: the conductivity mass is 1.5, and α uses ⟨√m⟩² = 1.5, over 2 bands. Summed over the polar modes, α is 3.77, and with a mean phonon of 63 meV the length √(ħ/2mω) is 6.3 Å. The polaron is bound by 252 meV, and its mass is 3.6. The bands' mixing, which is left out, would make the polaron heavier.", "The remaining notes are on the crystal's structure and ground state.", "The crystal lies 31 meV per atom above another structure of this formula, one from the Materials Project in space group Pnma."]}, "run_times": {"this_property": ["r²SCAN DFPT Γ-point phonons, permittivity and Born charges with their ground state (14 atoms, 4×4×4 k-mesh, further k-points of its own for the field's response): 21 s on 16 vCPUs (AMD EPYC).", "r²SCAN single point with band energies, 2 runs (14 atoms, 4×4×4 k-mesh): 21 s (bands at 49 k-points) and 22 s (bands at 56 k-points) on 4 vCPUs (AMD EPYC).", "Together these used 8.5 vCPU-minutes."]}}